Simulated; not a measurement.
{"formula": "Hf4AuAlN2", "space_group": "P-6m2", "property": "orbital make-up of the electronic states", "method": {"name": "r²SCAN, with Löwdin's projections of the states", "program": "our DFT code", "known_error": "In our tests on 61 crystals, our DFT code and VASP agreed within 0.05 eV on a centre and 1 point on a share nine times in ten, but another choice of orbitals often changes a share by 10 to 60% of itself, and typically moves a centre by 0.1 eV, or by 0.3 for an early metal's d and 0.7 for a metal's p."}, "notes": ["Our DFT code projects the states on free atoms' orbitals, made orthogonal by Löwdin's method, and our own script averages over energy, so counts and shares are approximate.", "A shell's centre is the mean energy of the middle 80% of its filled states, over all its element's atoms, and its marks are the means around their 10% and 90% points. Its count includes its share of the bonds, so a formally empty shell has one too.", "What a shell has below the lowest energy that is counted, as in the 2s bands of N, O and F, is left out, so its count can be short.", "Energies are from the Fermi level, and states are counted down to −12 eV. A shell may have gaps between its marks, so its centre is a mean and needn't be a level. Weight in a distant band can pull a mark far out, and the centre too.", "Densities of states are of both spins, and are converged to about 5%, except beside narrow peaks and in dips. Those at the Fermi level are averaged over about 0.1 eV, so beside a steep edge they take in its tail.", "The rest of the states lies in shells that aren't named, such as most elements' outer s, or in no orbital, as between the atoms. Most metals' empty p shells aren't projected on, so their neighbours' counts and shares take in part of that weight.", "These states are calculated without spin–orbit coupling, which would split Au 5d and Hf 5d."], "structure": {"cell": {"a": 3.219, "c": 14.042}, "sites": [["Hf", "2g", 0, 0, 0.3383], ["Hf", "2h", "1/3", "2/3", 0.1589], ["Au", "1a", 0, 0, 0], ["Al", "1d", "1/3", "2/3", 0.5], ["N", "2i", "2/3", "1/3", 0.2463]], "relaxed_in": "r²SCAN", "starting_structure": "a calculated one from the Open Quantum Materials Database"}, "values": {"filled_shells": {"Hf 5d": {"electrons_per_atom": 2.8, "centre_eV": -2.97, "lower_mark_eV": -6.5, "upper_mark_eV": -0.4}, "Au 5d": {"electrons_per_atom": 9.5, "centre_eV": -4.88, "lower_mark_eV": -5.9, "upper_mark_eV": -3.4}, "Al 3p": {"electrons_per_atom": 2.2, "centre_eV": -2.63, "lower_mark_eV": -6.3, "upper_mark_eV": -1.0}, "N 2p": {"electrons_per_atom": 4.0, "centre_eV": -5.67, "lower_mark_eV": -7.1, "upper_mark_eV": -4.1}}, "states_at_the_fermi_level_per_eV_per_atom": 0.31, "mean_states_per_eV_per_atom_in_ranges_from_the_fermi_level": {"−1.5 to 0 eV": 0.5, "−0.3 to 0 eV": 0.36, "0 to 0.3 eV": 0.28, "0 to 1.5 eV": 0.35}, "shares_at_the_fermi_level_percent": {"Hf 5d": 74, "Al 3p": 5, "N 2p": 5, "Au 5d": 4, "the rest": 12}, "states_at_the_fermi_level_per_eV_per_atom_of_its_element": {"Hf 5d": 0.46, "Au 5d": 0.11, "Al 3p": 0.12, "N 2p": 0.057}}, "ground_state": {"method": "r²SCAN", "program": "our DFT code", "energy_above_hull_meV_per_atom": 72, "magnetic_order": "none"}, "notes_on_the_results": {"notes": ["Within 1.5 eV of the Fermi level the density of states, per eV and atom and averaged over about 0.1 eV, is highest (0.82) at −1.40 eV. It stays above half of that from −2.43 to −1.18 eV, which reaches beyond those 1.5 eV. Within 1.5 eV of the Fermi level it is lowest (0.18) at +0.50 eV."]}, "run_times": {"this_property": ["Our DFT code, r²SCAN single point with density of states (8 atoms, 507 k-points, 2,645-point k-mesh for the density of states): 84 s on 4 vCPUs (AMD EPYC)."]}}